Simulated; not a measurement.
{"formula": "Nb2Co2Ga", "space_group": "P4/mbm", "property": "electric field gradients and quadrupole couplings", "method": {"name": "r²SCAN", "program": "dft", "known_error": "In our tests on 74 crystals, none a known magnet or with a U, 83 quadrupole couplings lay typically 10% from the measured ones, but small ones can be far off, and in four salts with nearly degenerate d orbitals Fe's Mössbauer splittings were mostly 1.6 to 3 times too large."}, "notes": ["The gradients are for atoms at rest. Vzz is the tensor's principal value of largest size. A coupling is the size of eQVzz/h, for the isotope's tabulated quadrupole moment Q (Stone, IAEA, INDC(NDS)-0833, 2021).", "The gradients are those of the magnetic state, whose order, uneven filling of the orbitals or slight distortion can give a site a gradient or an asymmetry that the structure's symmetry forbids. Where it makes a site's atoms differ, the largest is given. An NQR line leaves out the hyperfine field of that order, which would split it.", "The remaining notes are on the crystal's structure and ground state.", "r²SCAN puts the magnetic metals Cr, Fe and Co too low in energy beside many of their compounds, so one that has been made can seem unstable, most of all where that element is among its competing phases.", "r²SCAN can give a metal moments that are too large, or that the real one lacks, and can choose the wrong order."], "caution": "Some of these results are doubtful; see the notes after them.", "structure": {"cell": {"a": 6.825, "c": 3.094}, "sites": [["Nb", "4g", 0.1718, 0.6718, 0], ["Co", "4h", 0.3709, 0.8709, 0.5], ["Ga", "2b", 0, 0, 0.5]], "relaxed_in": "r²SCAN", "starting_structure": "a calculated one from the Alexandria database"}, "values": {"sites": {"Nb": {"Vzz_1e21_V_per_m2": 9.27, "asymmetry": 0.03, "isotope": "93Nb", "quadrupole_coupling_size_MHz": 71.7, "highest_NQR_line_MHz": 12.0}, "Co": {"Vzz_1e21_V_per_m2": 6.54, "asymmetry": 0.33, "isotope": "59Co", "quadrupole_coupling_size_MHz": 66.4, "highest_NQR_line_MHz": 14.1}, "Ga": {"Vzz_1e21_V_per_m2": 5.71, "asymmetry": 0.0, "Vzz_axis": "along c", "isotope": "69Ga", "quadrupole_coupling_size_MHz": 23.6, "highest_NQR_line_MHz": 11.8}}}, "ground_state": {"method": "r²SCAN", "program": "dft", "energy_above_hull_meV_per_atom": 126, "magnetic_order": "antiferromagnetic"}, "notes_on_the_results": {"notes": ["By Löwdin's projections, Ga's p orbital along the axis of Vzz holds 0.74 electrons, and the two across it 0.90 each on average. These counts move charge from anions to cations, so they compare only between sites with like neighbours, and to about 0.03 electron. In our tests an imbalance of under 0.2 electron followed the gradient poorly.", "At Nb and Co, a coarser mesh of k-points may change the gradient by up to a quarter, or by 0.04 × 10²¹ V/m² where it is small."]}, "run_times": {"this_property": ["r²SCAN single point with electric field gradients, 6 runs (10 atoms, spin-polarised): from 51 s (1,274 k-points) to 5.5 min (2,592 k-points) on 16 vCPUs, summing to 19 min.", "r²SCAN single point, 2 runs (10 atoms, 550 k-points, spin-polarised): 59 to 82 s each on 16 vCPUs (Intel Xeon).", "Together these used 5.6 vCPU-hours."]}}